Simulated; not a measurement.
{"material": "amorphous Si₇₇Ge₁₈Al₅ oxide", "family": "silicate glasses and oxynitrides", "design": {"base": "Si", "second": "Al", "second_percent": 5, "third": "Ge", "third_percent": 18, "fourth": null, "fourth_percent": 0, "nitrogen": 0}, "nominal_atomic_percent": {"Al": 1.68, "Ge": 6.05, "O": 66.39, "Si": 25.88}, "method": "One cell of this glass, which learned potentials quenched from the melt and DFT then relaxed. One cell's values scatter about the glass's. Springs kept the hot anions from pairing. So fast a quench leaves more disorder than a real glass has, and the composition may really crystallise or unmix. VASP then calculated the cells in r²SCAN+rVV10 at one k-point, without spin. A cell counts as relaxed if no force is over 0.15 eV/Å. A learned potential proposes how the ions follow a strain or a field, and directions in which it slides are pinned. That can leave one cell's modulus a fifth too high. The moduli are Voigt's averages, an upper bound. Neighbours are counted within 1.32 times the cation's usual distance to its three nearest anions, and their means are over the cations. The mean bond length averages each kind of bond's median. The formation energy is from the elements' crystals and molecules, whose runs had their own cutoff and k-meshes, with no correction. The electrons' responses are plain r²SCAN's. The spectrum is of independent electrons on a finer mesh, with the empty bands raised by HSE06's shift. Tauc's line is fitted where α is 30,000 to 100,000 per cm, and no gap is given where it ends well below the cells' lowest transitions. The index is at 633 nm, from ε∞ in a finite field, with that spectrum's dispersion.", "check_against_measurements": {"summary": "Against measurements on dense films and bulk glasses of oxides and oxynitrides, this method's mean error, and its root-mean-square error in a change, were: density 1% low and 5% (45 cases); Young's modulus 18% low and 21% (29 cases); index 1% high and 3% (34 cases); dielectric constant κ 3% low and 37% (76 cases); Tauc gap 13% low and 23% (31 cases, and 1 with no value). Over amorphous materials of all sorts, they were 1% high and 2% for 50 bond lengths, and 1% high and 13% for 53 coordination numbers. No formation energy or thermal conductivity was compared.", "properties": {"density": {"bar": "met", "least_change_taken_as_resolved": "12%"}, "Young's modulus": {"bar": "missed, with an error in a change of 21% (23% among films), against a bar of 11% and 64% for predicting no change", "least_change_taken_as_resolved": "26%"}, "refractive index": {"bar": "missed, with an error in a change of 4.1% among films, against a bar of 3.5% and 19% for predicting no change", "least_change_taken_as_resolved": "7%"}, "dielectric constant κ": {"bar": "missed, with an error in a change of 37% (45% among films), against a bar of 15% and 90% for predicting no change", "least_change_taken_as_resolved": "45%"}, "Tauc gap": {"bar": "missed, with an error in a change of 23%, against a bar of 9% and 39% for predicting no change", "least_change_taken_as_resolved": "26%"}, "mean bond length": {"bar": "missed, with an error in a change of 2.7% among films, against a bar of 2% and 22% for predicting no change", "least_change_taken_as_resolved": "4%"}, "mean coordination number": {"bar": "missed, with an error in a change of 13% (15% among films), against a bar of 10% and 69% for predicting no change", "least_change_taken_as_resolved": "17%"}}}, "atoms_in_the_cell": {"Ge": 7, "O": 68, "Si": 27}, "density_g_per_cm3": 2.572, "youngs_modulus_gpa": 68.826, "mean_coordination": 4.0, "mean_bond_length_angstrom": 1.646, "formation_energy_ev_per_atom": -2.729, "bulk_modulus_gpa": 41.377, "shear_modulus_gpa": 28.143, "failures": [], "structure_from_the_learned_potential": {"cubic_cell_side_angstrom": 11.508, "positions_angstrom": {"Ge": [[8.03, 5.062, 6.053], [2.909, 6.802, 4.864], [3.907, 5.604, 9.105], [9.963, 7.342, 1.882], [8.266, 2.699, 3.962], [4.162, 10.876, 5.632], [1.476, 3.833, 8.423]], "O": [[2.862, 5.117, 4.434], [5.301, 8.49, 11.297], [11.255, 7.877, 9.638], [3.662, 9.831, 9.663], [8.968, 6.519, 3.07], [0.173, 2.437, 1.922], [1.286, 7.284, 5.269], [8.807, 11.067, 10.087], [7.057, 9.778, 6.445], [4.383, 4.685, 10.497], [4.376, 3.989, 2.571], [6.537, 7.313, 7.284], [8.867, 3.957, 5.006], [10.815, 10.241, 8.65], [5.466, 10.307, 4.618], [1.589, 9.579, 2.723], [8.186, 4.795, 7.757], [11.436, 2.746, 4.549], [7.457, 8.174, 4.476], [8.496, 9.028, 8.396], [9.985, 1.317, 0.208], [3.789, 9.796, 6.961], [7.341, 1.375, 11.263], [2.385, 0.13, 8.276], [2.01, 5.055, 1.943], [5.996, 9.233, 8.874], [0.112, 6.919, 2.272], [4.949, 5.179, 7.781], [1.374, 1.504, 6.306], [2.437, 7.581, 1.231], [3.471, 7.87, 3.62], [0.425, 3.282, 9.716], [8.282, 1.35, 5.114], [0.534, 3.907, 6.942], [0.766, 6.144, 11.353], [0.762, 0.476, 3.502], [4.031, 0.976, 6.394], [2.21, 5.374, 8.756], [4.064, 9.61, 1.807], [1.638, 9.083, 8.262], [0.646, 9.878, 5.17], [6.716, 3.27, 3.419], [6.719, 9.268, 1.813], [8.95, 6.496, 5.807], [10.395, 5.412, 9.703], [5.547, 1.629, 1.784], [9.128, 2.506, 2.457], [2.814, 2.721, 8.127], [6.713, 3.735, 9.628], [2.264, 2.775, 3.369], [5.497, 11.055, 0.191], [2.941, 10.975, 4.429], [9.268, 3.071, 9.462], [7.924, 10.503, 3.775], [4.177, 6.974, 6.045], [7.704, 2.268, 7.543], [10.279, 8.22, 4.547], [9.425, 8.99, 2.082], [4.964, 2.108, 10.799], [6.202, 3.921, 0.748], [8.399, 11.159, 1.267], [10.256, 3.835, 0.287], [4.134, 7.303, 9.287], [9.779, 7.027, 0.182], [8.837, 11.462, 7.419], [6.348, 5.34, 5.616], [10.275, 1.976, 6.775], [11.088, 8.216, 6.994]], "Si": [[5.411, 9.618, 0.935], [7.03, 8.789, 7.731], [9.221, 10.475, 8.641], [5.721, 3.214, 2.151], [8.134, 9.941, 2.252], [10.476, 3.865, 10.176], [2.687, 1.352, 7.261], [5.477, 6.232, 6.664], [4.788, 8.679, 9.787], [10.924, 6.645, 10.594], [5.814, 1.112, 0.262], [8.66, 0.452, 11.413], [8.772, 1.385, 6.684], [10.226, 2.53, 1.26], [6.971, 9.703, 4.835], [0.095, 8.375, 5.476], [0.128, 2.546, 6.142], [2.872, 4.246, 3.062], [5.582, 3.629, 10.765], [0.065, 8.837, 8.397], [1.339, 6.392, 1.327], [8.887, 7.374, 4.47], [0.806, 2.081, 3.35], [1.453, 10.613, 3.971], [2.866, 10.105, 8.288], [7.936, 3.455, 8.626], [2.88, 8.672, 2.34]]}}, "structure_relaxed_by_dft": {"cubic_cell_side_angstrom": 11.499, "positions_angstrom": {"Ge": [[8.019, 5.058, 6.048], [2.899, 6.8, 4.879], [3.896, 5.609, 9.096], [9.954, 7.32, 1.873], [8.273, 2.691, 3.963], [4.174, 10.901, 5.617], [1.462, 3.837, 8.414]], "O": [[2.864, 5.111, 4.455], [5.293, 8.483, 11.293], [11.282, 7.86, 9.636], [3.663, 9.838, 9.647], [8.95, 6.502, 3.06], [0.175, 2.436, 1.913], [1.272, 7.271, 5.282], [8.79, 11.061, 10.072], [7.059, 9.76, 6.442], [4.375, 4.7, 10.496], [4.375, 3.977, 2.585], [6.546, 7.293, 7.282], [8.87, 3.946, 5.016], [10.821, 10.229, 8.673], [5.491, 10.342, 4.609], [1.577, 9.573, 2.718], [8.164, 4.777, 7.75], [11.404, 2.754, 4.538], [7.447, 8.166, 4.463], [8.503, 9.011, 8.392], [9.978, 1.317, 0.199], [3.815, 9.809, 6.946], [7.328, 1.376, 11.251], [2.392, 0.143, 8.24], [2.019, 5.052, 1.962], [6.003, 9.22, 8.874], [0.111, 6.9, 2.275], [4.938, 5.171, 7.773], [1.369, 1.532, 6.295], [2.427, 7.576, 1.219], [3.447, 7.855, 3.618], [0.414, 3.259, 9.701], [8.281, 1.336, 5.109], [0.516, 3.931, 6.933], [0.766, 6.102, 11.349], [0.749, 0.479, 3.509], [4.037, 1.016, 6.365], [2.193, 5.383, 8.752], [4.059, 9.597, 1.815], [1.65, 9.083, 8.226], [0.641, 9.869, 5.168], [6.722, 3.271, 3.43], [6.715, 9.266, 1.829], [8.944, 6.49, 5.802], [10.394, 5.398, 9.674], [5.558, 1.627, 1.798], [9.123, 2.497, 2.45], [2.815, 2.742, 8.118], [6.686, 3.718, 9.617], [2.258, 2.77, 3.385], [5.492, 11.044, 0.202], [2.94, 10.956, 4.422], [9.244, 3.058, 9.455], [7.959, 10.489, 3.781], [4.176, 6.985, 6.05], [7.683, 2.24, 7.542], [10.266, 8.213, 4.535], [9.422, 8.973, 2.062], [4.939, 2.112, 10.812], [6.199, 3.918, 0.755], [8.397, 11.151, 1.262], [10.237, 3.836, 0.281], [4.12, 7.31, 9.27], [9.777, 7.001, 0.17], [8.854, 11.436, 7.403], [6.337, 5.332, 5.602], [10.259, 1.993, 6.777], [11.062, 8.222, 6.995]], "Si": [[5.406, 9.607, 0.946], [7.034, 8.772, 7.73], [9.225, 10.461, 8.637], [5.725, 3.215, 2.163], [8.141, 9.934, 2.25], [10.458, 3.852, 10.159], [2.692, 1.377, 7.24], [5.473, 6.226, 6.659], [4.784, 8.679, 9.782], [10.928, 6.622, 10.575], [5.802, 1.111, 0.27], [8.649, 0.454, 11.398], [8.768, 1.374, 6.681], [10.22, 2.529, 1.251], [6.979, 9.701, 4.829], [0.083, 8.369, 5.477], [0.115, 2.567, 6.134], [2.875, 4.239, 3.083], [5.565, 3.631, 10.766], [0.08, 8.829, 8.395], [1.341, 6.375, 1.33], [8.876, 7.362, 4.46], [0.798, 2.083, 3.349], [1.447, 10.606, 3.969], [2.876, 10.109, 8.264], [7.909, 3.437, 8.619], [2.868, 8.662, 2.336]]}}, "run_times": ["melt and quench on the learned potential PET-MAD-S 1.6 (with VASP's single points, to correct its pressure), 6 runs (101 to 102 atoms): 7,217 to 15,304 s each on 4 vCPUs (AMD EPYC).", "r²SCAN+rVV10 relaxation in VASP, 6 runs (101 to 102 atoms): 653 to 1,237 s each on 16 vCPUs (AMD EPYC, Intel Xeon).", "r²SCAN response to a field in VASP, 4 runs (101 atoms): 1,212 to 2,055 s each on 16 vCPUs (AMD EPYC, Intel Xeon).", "r²SCAN+rVV10 force constants in VASP, 4 runs (101 atoms): 1,040 to 1,743 s each on 16 vCPUs (AMD EPYC, Intel Xeon).", "r²SCAN+rVV10 elastic constants in VASP, 6 runs (101 to 102 atoms): 1,796 to 2,832 s each on 16 vCPUs (AMD EPYC).", "HSE06 levels in VASP, 4 runs (101 atoms): 211 to 394 s each on 16 vCPUs (AMD EPYC, Intel Xeon).", "r²SCAN optical spectrum in VASP, 4 runs (101 atoms): 497 to 812 s each on 16 vCPUs (AMD EPYC).", "r²SCAN response to a field in VASP (again, by damped steps, as the Born charges had missed their sum rule) (101 atoms): 4,266 s on 16 vCPUs (AMD EPYC)."]}